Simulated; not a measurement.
{"formula": "K3Y2CrSe6", "space_group": "C2/m", "property": "relaxed structure and formation energy", "method": {"name": "r²SCAN+rVV10", "program": "dft"}, "notes": ["A learned potential took the relaxation's first steps, and DFT finished it. No distortion of lower symmetry was looked for, except any that an order of spins or orbitals brings, so the crystal may be unstable against one.", "The hull is built from a list of measured and predicted phases of these elements, in the same method. Most of those were relaxed by a learned potential and then loosely by DFT, which in a few left the potential's cell as it was.", "In our tests the cohesive energies of 22 transition metals missed by 0.4 eV per atom on average, and a compound carries its elements' errors in proportion.", "A label such as K1 counts that element's sites, in the structure's order.", "Our list of phases has no other structure of this formula, so none was compared.", "Without a U, the gap in r²SCAN+rVV10 of a compound with moments on an open d shell can be several times too narrow.", "r²SCAN+rVV10 can choose the wrong magnetic order, or give one to a crystal that really has none."], "caution": "Some of these results are doubtful; see the notes after them.", "structure": {"cell": {"a": 7.024, "b": 12.171, "c": 7.893, "beta": 107.38}, "sites": [["K", "2a", 0, 0, 0], ["K", "4g", 0, 0.3274, 0], ["Y", "4h", 0, 0.166, 0.5], ["Cr", "2d", 0, 0.5, 0.5], ["Se", "4i", 0.2584, 0, 0.7009], ["Se", "8j", 0.221, 0.3453, 0.699]], "relaxed_in": "r²SCAN+rVV10", "before_relaxation": {"source": "a calculated one from the Alexandria database", "space_group": "C2/m", "cell": {"a": 7.086, "b": 12.285, "c": 8.02, "beta": 107.26}, "sites": [["K", "2a", 0, 0, 0], ["K", "4g", 0, 0.3287, 0], ["Y", "4h", 0, 0.1661, 0.5], ["Cr", "2d", 0, 0.5, 0.5], ["Se", "4i", 0.2581, 0, 0.6977], ["Se", "8j", 0.2199, 0.3456, 0.6966]]}}, "values": {"formation_energy_eV_per_atom": -1.707, "energy_above_hull_meV_per_atom": 43, "cohesive_energy_eV_per_atom": 4.32, "band_gap_eV": 1.54, "gap_is_direct": false, "least_direct_gap_eV": 1.68, "density_g_per_cm3": 4.23, "volume_Å3_per_atom": 26.83, "magnetic_order": "ferromagnetic", "kind_of_order_is_decided_in_this_method": false, "net_moment_μB_per_formula_unit": 3.0, "dimensions_of_bonding": 3, "is_polar": false, "nearest_neighbours_Å": {"Cr–Se": 2.64, "Y–Se": 2.86, "K–Se": 3.2}, "neighbours": {"K1": "6 Se (4 at 3.20 and 2 at 3.38 Å) [KSe₆ octahedron, angles 72 to 108°]", "K2": "6 Se (2 at 3.21, 2 at 3.24 and 2 at 3.33 Å) [KSe₆ octahedron, angles 71 to 105°]", "Y": "6 Se at 2.86 Å [YSe₆ octahedron, angles 81 to 95°]", "Cr": "6 Se (4 at 2.64 and 2 at 2.65 Å) [CrSe₆ octahedron]", "Se1": "1 Cr at 2.65 Å, 2 Y at 2.86 Å and 3 K (2 at 3.24 and 1 at 3.38 Å)", "Se2": "1 Cr at 2.64 Å, 2 Y at 2.86 Å and 3 K (1 at 3.20, 1 at 3.21 and 1 at 3.33 Å)"}, "shortest_distances_of_other_pairs_Å": {"K–K": 3.99}, "lowest_mixture_of_other_formulas": [{"formula": "KYSe2", "space_group": "R-3m", "share_of_atoms": 0.667, "formation_energy_eV_per_atom": -2.06, "structure_is_by_analogy": true}, {"formula": "KCrSe2", "space_group": "R-3m", "share_of_atoms": 0.333, "formation_energy_eV_per_atom": -1.133, "structure_is_by_analogy": true}], "energy_above_that_mixture_meV_per_atom": 43}, "notes_on_the_results": {"notes": ["Through its 6 Se, Y shares edges with 3 Y and 3 Cr. Through its 6 Se, Cr shares edges with 6 Y. That count leaves out K.", "The formation energy is relative to bcc K, hcp Y (ferromagnetic in r²SCAN+rVV10, unlike the real metal; the moments lower that metal by about 40 meV per Y atom), antiferromagnetic bcc Cr and trigonal Se.", "The magnetic order is undecided, since the lowest states are too close to rank with confidence.", "The gap depends on the order: in r²SCAN+rVV10 and on the same k-points, another state, with opposed spins and no net moment, has a gap that is 0.07 eV wider.", "The band gap is indirect, from Γ to a point near k = (0.46, 0, −0.45). Both edges of the gap belong to the majority spin. The least direct gap within one spin lies at Γ. Here k is in the reciprocal axes of the conventional cell."], "on_the_method": {"known_error": "On compounds with a large volume per atom in our tests, it missed measured formation enthalpies by 0.06 eV per atom and volumes by 1.7% on average. Its competing phases and elements may have used any of our builds. Put on one zero, their energies agreed within 0.13 meV per atom in nine of ten, but about one magnetic run in fifty ended in another state."}}, "run_times": {"relaxation_and_ground_state": ["The learned potential PET-OMat, first guess at the structure, which DFT may not use (12 atoms): 8 s on 4 vCPUs (AMD EPYC).", "r²SCAN+rVV10 single point, 7 runs (12 atoms, spin-polarised): from 14 s (30 k-points, light settings) to 22 s (30 k-points) on 4 vCPUs, summing to 2.0 min.", "r²SCAN+rVV10 single point, 9 runs (spin-polarised): from 7 s (24 atoms, 15 k-points, light settings) to 61 s (24 atoms, 80 k-points) on 16 vCPUs, summing to 3.9 min.", "r²SCAN+rVV10 relaxation (12 atoms, 30 k-points, spin-polarised, 5 steps): 14 s on 16 vCPUs (Intel Xeon).", "r²SCAN+rVV10 single point with band energies, 3 runs (12 atoms, 160 k-points, spin-polarised): from 27 s (bands at 31 k-points) to 42 s (bands at 77 k-points) on 16 vCPUs (Intel Xeon), summing to 97 s.", "Together these used 1.7 vCPU-hours."]}}